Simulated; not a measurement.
{"formula": "KSmSe2", "space_group": "R-3m", "property": "lattice thermal conductivity", "of": {"temperature_K": 600}, "method": {"name": "the phonons' Boltzmann equation with three-phonon, four-phonon and isotope scattering, and wave-like tunnelling between branches, on forces from r²SCAN+rVV10", "program": "Our DFT code, phono3py 4.13 and FourPhonon 1.3, with our own scripts for the force constants", "known_error": "In our tests near 300 K, some in PBEsol, crystals that were too anharmonic for this method or had imaginary modes came out at 0.3 to 4 times the measured value."}, "notes": ["The crystal is taken as perfectly ordered, and any mixing of its elements on one kind of site, as in a solid solution, would usually lower the conductivity, and greatly if their masses differ widely.", "The 4f levels of Sm, which scatter phonons and hold heat in a real crystal, are left out.", "Wavevectors q are in the reciprocal axes of the conventional cell.", "Our tests of these vibrations against measurement had no crystal with a partly filled 4f shell in the core.", "The remaining notes are on the crystal's structure and ground state.", "Sm is calculated as trivalent, with its 4f electrons held in the core, so their moment and levels are left out. Its PAW file is pslibrary's, regenerated with an added f projector that was set by agreement with VASP.", "Sm's empty 4f level may really lie below the conduction band, and narrow the gap.", "The gap in r²SCAN+rVV10 is usually too narrow, unless a real 4f level lies inside it."], "caution": "Some of these results are doubtful; see the notes after them.", "structure": {"cell": {"a": 4.254, "c": 22.691}, "sites": [["K", "3a", 0, 0, 0], ["Sm", "3b", 0, 0, 0.5], ["Se", "6c", 0, 0, 0.2373]], "relaxed_in": "r²SCAN+rVV10", "starting_structure": "a calculated one from the Materials Project"}, "values": {"conductivity_W_per_m_K": null}, "ground_state": {"method": "r²SCAN+rVV10", "program": "our DFT code", "energy_above_hull_meV_per_atom": 0, "magnetic_order_without_4f_moments": "none"}, "notes_on_the_results": {"notes": ["The conductivity isn't settled, since in displacements as large as thermal motion's at 600 K the cubic forces are 30.1% of the harmonic ones, and we trust force constants of the lattice at rest only up to 30%. Its phonons' widths are on average 2.8% of their frequencies. The fitted force constants give no imaginary phonon.", "The solution itself came to 1.95 W/(m K), as a mean over directions. That and the figures below may be far off, and count as no values. In our tests, crystals that were too anharmonic mostly came out at 0.4 to 0.9 times their measured conductivities, but CuI at 4 times. The force constants were fitted to the forces in 108 randomly displaced supercells, with Born charges found by perturbation theory in our DFT code with r²SCAN.", "By direction, the solution came to 2.40 W/(m K) in the plane of a and b, and 1.06 along c.", "The heat capacity is 1.39 MJ/(m³ K). In displacements as large as classical thermal motion's, the cubic forces are 30% of the harmonic ones. The strongest bonds set that figure, which says little of a loosely held atom. Over all the modes, most of which carry little heat, the phonons' widths are on average 2.8% of their frequencies, and would be 1.6% without four-phonon scattering. Four-phonon collisions make 17% of the scattering of those that carry the heat.", "Half of the heat is carried by phonons below 63 cm⁻¹, and nine tenths below 129, in a spectrum that reaches 207. Half is carried by free paths of over 9.8 nm, in modes that hold 5.2% of the heat capacity. Half is carried by phonons that are faster than 1.8 km/s, and half by those that live longer than 5.5 ps. These medians follow whichever modes still carry the heat, so more scattering can raise them. Those figures are of the mean over directions. In the worst one, half of the heat is carried by modes that hold 1.7% of the heat capacity, and the carriers' velocities have a median component that way of 0.99 km/s, and their lifetimes a median of 5.7 ps. In the best, those are 3.2%, 1.5 km/s and 5.5 ps.", "By frequency, in steps of 20 cm⁻¹ from zero, the shares of the heat are 10, 15, 20, 26, 12, 5, 5 and 3%, with 4% above 160. By branch, counted from the lowest at each wavevector, the first 6 carry 22, 30, 29, 3, 4 and 2%, and the other 6 together 10%.", "These are the 8 modes with the largest shares of the heat on this mesh of 3,969 wavevectors, each with its number of equivalent wavevectors, its frequency, speed and lifetime, and their joint share: branch 3 at q = (1/21, 0, 0), ×6, 18 cm⁻¹, 4.2 km/s, 21 ps, 1.8%; branch 2 at q = (1/21, 0, 1/3), ×6, 14 cm⁻¹, 2.3 km/s, 62 ps, 1.6%; branch 1 at q = (0, 1/21, 1/3), ×6, 15 cm⁻¹, 2.3 km/s, 61 ps, 1.5%; branch 2 at q = (1/21, 0, 0), ×6, 11 cm⁻¹, 2.6 km/s, 34 ps, 1.1%; branch 3 at q = (0, 0, 1/3), ×2, 17 cm⁻¹, 3.5 km/s, 38 ps, 1.0%; branch 1 at q = (1/21, 0, 1/3), ×6, 13 cm⁻¹, 2.0 km/s, 45 ps, 0.8%; branch 3 at q = (1/21, 1/21, 0), ×6, 31 cm⁻¹, 4.0 km/s, 11 ps, 0.7%; branch 2 at q = (2/21, 0, 1/3), ×6, 21 cm⁻¹, 2.0 km/s, 47 ps, 0.7%. The modes nearest Γ also stand for the longer waves that the mesh misses, so their shares, and those of the lowest frequencies, depend on the mesh. The four-phonon rates are sampled at random, so the lifetime and share of a mode that is scattered mostly that way can be far off.", "It would be 30% higher without four-phonon scattering, 2% higher with one isotope of each element, and 1% lower by relaxation times, which treat every collision as resisting the flow. Tunnelling between modes gives 6% of it, or 0.13 W/(m K), which is left out of the shares of the heat above. Our own correction for the longest sound waves, which phono3py's mesh samples poorly, gives 4% of the conductivity. In grains of 100 nm, whose walls scatter every phonon, it is 1.70 W/(m K), or 87% as much. That includes 0.13 W/(m K) of tunnelling, which was calculated again with the walls' scattering added to the modes' widths. Of the heat in those grains, tunnelling aside, half is carried below 67 cm⁻¹ and nine tenths below 134, and the lowest three branches carry 79%. With tunnelling, the conductivity within such a grain is 2.11 W/(m K) along a, 2.11 along b and 0.88 along c. Tunnelling isn't calculated again for the mean values without four-phonon scattering and with one isotope of each element, but is held at 0.13 W/(m K).", "By the fitted force constants, the lowest optical mode at Γ is 99 cm⁻¹, moving the atoms mostly perpendicular to c, with 61% of its kinetic energy on K and 35% on Sm; and the lowest mode of the waves that double the cell, at q = (0, 0, 3/2), is 36 cm⁻¹, moving the atoms mostly perpendicular to c, with 58% of its kinetic energy on Sm and 42% on Se. Under 40 cm⁻¹ the fit can be off by tens of cm⁻¹, and can hide a weak instability. A mode can be low because its atoms are heavy, so these shares needn't show which atom is held most loosely.", "A separate calculation of its harmonic spectrum, by frozen waves, found no imaginary mode at its own wavevectors."]}, "run_times": {"this_property": ["Drawing of randomly displaced supercells: 1 s on 4 vCPUs (AMD EPYC).", "Our DFT code, r²SCAN+rVV10 single point, 60 runs: from 9 s (32 atoms, 6 k-points) to 33 s (32 atoms, 18 k-points) on 16 vCPUs (AMD EPYC), summing to 14 min.", "Our DFT code, r²SCAN+rVV10 single point, 52 runs: from 12 s (16 atoms, 12 k-points) to 30 s (24 atoms, 2×2×2 k-mesh) on 4 vCPUs (AMD EPYC), summing to 17 min.", "Our DFT code, r²SCAN DFPT permittivity and Born charges with their ground state (4 atoms, 196 k-points, 256-point k-mesh for the field's response in a reduced basis, 672-point k-mesh for the sum of the electric susceptibility): 3.0 min on 4 vCPUs (AMD EPYC).", "phono3py and FourPhonon, phonon Boltzmann transport with three-phonon scattering and randomly sampled four-phonon processes, after a fit of force constants to given forces (4 atoms, 3,969 three-phonon q-points): 3.1 min on 16 vCPUs (Intel Xeon).", "Together these used 5.9 vCPU-hours."]}}